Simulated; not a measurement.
{"formula": "Hf4AlGeN2", "space_group": "P-6m2", "property": "orbital make-up of the electronic states", "method": {"name": "r²SCAN, with Löwdin's projections of the states", "program": "our DFT code", "known_error": "In our tests on 61 crystals, our DFT code and VASP agreed within 0.05 eV on a centre and 1 point on a share nine times in ten, but another choice of orbitals often changes a share by 10 to 60% of itself, and typically moves a centre by 0.1 eV, or by 0.3 for an early metal's d and 0.7 for a metal's p."}, "notes": ["Our DFT code projects the states on free atoms' orbitals, made orthogonal by Löwdin's method, and our own script averages over energy, so counts and shares are approximate.", "A shell's centre is the mean energy of the middle 80% of its filled states, over all its element's atoms, and its marks are the means around their 10% and 90% points. Its count includes its share of the bonds, so a formally empty shell has one too.", "What a shell has below the lowest energy that is counted, as in the 2s bands of N, O and F, is left out, so its count can be short.", "Energies are from the Fermi level, and states are counted down to −12 eV, or −17 for Ge 4s. A shell may have gaps between its marks, so its centre is a mean and needn't be a level. Weight in a distant band can pull a mark far out, and the centre too.", "Densities of states are of both spins, and are converged to about 5%, except beside narrow peaks and in dips. Those at the Fermi level are averaged over about 0.1 eV, so beside a steep edge they take in its tail.", "The rest of the states lies in shells that aren't named, such as most elements' outer s, or in no orbital, as between the atoms. Most metals' empty p shells aren't projected on, so their neighbours' counts and shares take in part of that weight.", "These states are calculated without spin–orbit coupling, which would split Hf 5d."], "structure": {"cell": {"a": 3.198, "c": 13.885}, "sites": [["Hf", "2g", 0, 0, 0.3474], ["Hf", "2h", "1/3", "2/3", 0.1642], ["Al", "1a", 0, 0, 0], ["Ge", "1d", "1/3", "2/3", 0.5], ["N", "2i", "2/3", "1/3", 0.2558]], "relaxed_in": "r²SCAN", "starting_structure": "a calculated one from the Open Quantum Materials Database"}, "values": {"filled_shells": {"Hf 5d": {"electrons_per_atom": 2.8, "centre_eV": -3.31, "lower_mark_eV": -7.0, "upper_mark_eV": -0.6}, "Al 3p": {"electrons_per_atom": 2.2, "centre_eV": -2.83, "lower_mark_eV": -6.5, "upper_mark_eV": -1.2}, "Ge 4s": {"electrons_per_atom": 1.4, "centre_eV": -9.28, "lower_mark_eV": -11.4, "upper_mark_eV": -5.3}, "Ge 4p": {"electrons_per_atom": 2.8, "centre_eV": -3.61, "lower_mark_eV": -7.2, "upper_mark_eV": -1.4}, "N 2p": {"electrons_per_atom": 4.0, "centre_eV": -5.98, "lower_mark_eV": -7.3, "upper_mark_eV": -4.5}}, "states_at_the_fermi_level_per_eV_per_atom": 0.33, "mean_states_per_eV_per_atom_in_ranges_from_the_fermi_level": {"−1.5 to 0 eV": 0.32, "−0.3 to 0 eV": 0.32, "0 to 0.3 eV": 0.36, "0 to 1.5 eV": 0.45}, "shares_at_the_fermi_level_percent": {"Hf 5d": 75, "Ge 4p": 9, "Al 3p": 6, "N 2p": 5, "the rest": 5}, "states_at_the_fermi_level_per_eV_per_atom_of_its_element": {"Hf 5d": 0.5, "Al 3p": 0.15, "Ge 4s": 0.012, "Ge 4p": 0.23, "N 2p": 0.061}}, "ground_state": {"method": "r²SCAN", "program": "our DFT code", "energy_above_hull_meV_per_atom": 114, "magnetic_order": "none"}, "notes_on_the_results": {"notes": ["Within 1.5 eV of the Fermi level the density of states, per eV and atom and averaged over about 0.1 eV, is highest (0.68) at +1.30 eV. Within 1.5 eV of the Fermi level it is lowest (0.24) at −0.45 eV."]}, "run_times": {"this_property": ["Our DFT code, r²SCAN single point with density of states (8 atoms, 507 k-points, 2,880-point k-mesh for the density of states): 2.9 min on 4 vCPUs (Intel Xeon)."]}}